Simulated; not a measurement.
{"formula": "Hg3PuTe2F6", "space_group": "C2/m", "property": "magnetic ground state among collinear orders", "method": {"name": "r²SCAN+rVV10", "program": "dft", "known_error": "On compounds of Ce, Yb and the actinides in our tests, it told rightly whether a magnet has a net moment or is an antiferromagnet in 29 of 41, and gave moments to 30 of 43 that have no magnetic order."}, "notes": ["The moments are spins alone, and a site's is that within a sphere whose radius is about 0.4 of its atom's shortest bond.", "A partly filled 5f shell has several states in r²SCAN, and a calculation can end in one that is up to 0.1 eV per atom above the lowest, with another gap and another ranking of the magnetic orders.", "The moments on plutonium are the spins alone, without the orbital moment, which opposes the spin and is usually as large or larger. The real moments on plutonium, and their order, may be quite different, or they may vanish.", "r²SCAN puts the filled 5f levels of plutonium too high and the empty ones too low, so the real gap may be much wider than r²SCAN's, as it was by 1.5 to 2 eV in our tests of three dioxides.", "The ground state leaves out spin–orbit coupling, which may narrow its gap."], "caution": "Some of these results are doubtful; see the notes after them.", "values": {"magnetic_order": "ferromagnetic", "kind_of_order_is_decided_in_this_method": false, "net_moment_μB_per_formula_unit": 4.0, "magnetisation_T": 0.2, "site_moments_μB": {"Pu": 3.53}, "list_of_orders": [{"order": "spins opposed in all of the Pu–Pu pairs at 4.10 Å and all at 7.96 Å", "energy_meV_per_magnetic_atom": -12.6}, {"order": "spins opposed in all of the Pu–Pu pairs at 4.10 Å and none at 7.96 Å", "energy_meV_per_magnetic_atom": -0.1}, {"order": "parallel spins", "energy_meV_per_magnetic_atom": 0}, {"order": "spins opposed in none of the Pu–Pu pairs at 4.10 Å and all at 7.96 Å", "energy_meV_per_magnetic_atom": 0.0}]}, "structure": {"cell": {"a": 15.466, "b": 8.37, "c": 4.104, "beta": 118.96}, "sites": [["Hg", "2a", 0, 0, 0], ["Hg", "4f", 0.25, 0.25, 0.5], ["Pu", "2d", 0, 0.5, 0.5], ["Te", "4i", 0.177, 0, 0.0413], ["F", "4i", 0.4095, 0, 0.8524], ["F", "8j", 0.0964, 0.2914, 0.6353]], "relaxed_in": "r²SCAN+rVV10", "starting_structure": "a calculated one from the Alexandria database"}, "ground_state": {"method": "r²SCAN+rVV10", "program": "dft", "energy_above_hull_meV_per_atom": 0}, "notes_on_the_results": {"notes": ["By their coarse meshes of k-points, the list's energies can be several meV off.", "The crystal's relaxation moved far from the starting structure.", "The crystal's strongest bonds, judged by their lengths, formed layers before its relaxation, and now form a three-dimensional network.", "The magnetic order is undecided, since the lowest states are too close to rank with confidence. One of them has opposed spins and no net moment, and the values are for another.", "No state is clearly lower than this one, of those found from ten collinear starts. The list's distances and energies, per Pu, are from rougher runs with fewer k-points, on the structure relaxed from parallel spins. With the two compared states relaxed and with the full k-points, the best other state lies 0.1 meV per Pu lower. That is so slight that parallel spins are shown by convention. The list leaves out further states, from +61 up.", "The rougher runs and the final ones disagree by far more than their k-points explain, so they probably reached different fillings of the orbitals. So the differences from parallel spins in the list aren't couplings of the spins, and the order is in doubt.", "Its bands and formation energy have no values with spin–orbit coupling, since the further runs for that didn't find the crystal's gap again, even without the coupling.", "The sizes of their spin moments in μB with the coupling, and in brackets without it, are: Pu 3.37 (3.53), net 3.85 (4.00) per formula unit."]}}